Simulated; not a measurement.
{"formula": "KNaMnBr4", "space_group": "P2_1/m", "property": "refractive index and optical absorption", "method": {"name": "r²SCAN+U+rVV10 by independent particles, moved to HSE06's gap, without excitons, local fields, phonons or spin–orbit coupling", "program": "dft", "known_error": "We have no test on magnets, and in our tests on 54 other crystals with direct gaps over 1.2 eV, it missed the refractive index measured below the gap by 3% on average."}, "notes": ["In a magnet one shift for all transitions is crude, and those within an ion's own shell, which colour many such crystals, are missing.", "The onsets share the error of HSE06's gap. We have no test on such salts of divalent manganese, and in our tests on ten ionic halides without moments, to which it gave 4 to 6 eV, HSE06 was 1.1 to 2.6 eV narrower than the measured band gap.", "The remaining notes are on the crystal's structure and ground state.", "In our tests on five chlorides and bromides, the gap in r²SCAN with a U was up to 1.5 eV too narrow.", "r²SCAN+U+rVV10 can choose the wrong magnetic order, or give one to a crystal that really has none."], "structure": {"cell": {"a": 7.1, "b": 7.355, "c": 8.654, "beta": 106.62}, "sites": [["K", "2e", 0.2274, 0.25, 0.0516], ["Na", "2e", 0.2225, 0.25, 0.5585], ["Mn", "2e", 0.7615, 0.25, 0.6747], ["Br", "2e", 0.5354, 0.25, 0.3977], ["Br", "2e", 0.5698, 0.25, 0.8742], ["Br", "4f", -0.0078, 0.4944, 0.271]], "relaxed_in": "r²SCAN+U+rVV10 (U = 1.7 eV on Mn)", "starting_structure": "a calculated one from the Alexandria database"}, "values": {"refractive_index_at_long_wavelengths": 1.73, "electronic_permittivity": 2.98, "refractive_index_at_589_nm": 1.76, "refractive_index_at_589_nm_by_polarisation": {"along b": 1.75, "at 7° from c": 1.76, "nearly perpendicular to the bc plane": 1.77}, "birefringence_at_long_wavelengths": 0.02, "birefringence_at_589_nm": 0.022, "abbe_number": 32, "onset_of_direct_absorption_at_1_per_μm_eV": 4.8, "onset_above_band_gap_eV": 0.16, "onset_of_direct_absorption_at_10_per_μm_eV": 5.68, "direct_absorption_at_589_nm_per_μm": 0, "efficiency_of_an_ideal_solar_cell_0.5_μm_thick_by_direct_absorption_percent": 0.0}, "ground_state": {"method": "r²SCAN+U+rVV10", "program": "dft", "energy_above_hull_meV_per_atom": 64, "magnetic_order": "antiferromagnetic"}, "notes_on_the_results": {"notes": ["Every transition is moved up by 0.61 eV, which makes the least direct gap 4.64 eV, as in HSE06. That is also its band gap.", "The transition across r²SCAN+U+rVV10's least direct gap is allowed: its Kane energy 2|p|²/m is 1.33 eV, as a mean over polarisations.", "Some polarisation reaches 1 per μm at 4.66 eV, and at 5.08 eV all of them do, a spread of 0.42 eV. The first polarisation lies along b and the last nearly perpendicular to the bc plane, 90° apart.", "Up to 12 eV, the mean ε₂, smoothed by 0.1 eV, has peaks of 2.7 at 6.2 eV, 4.7 at 8.3 eV and 4.4 at 9.8 eV."]}, "run_times": {"this_property": ["HSE06 single point with band energies (28 atoms, 9 k-points, bands at 7 k-points, spin-polarised): 2.0 min on 32 vCPUs (Intel Xeon).", "r²SCAN+U+rVV10 single point with independent-particle optics (28 atoms, 48 k-points, 24-point k-mesh for the optics, 292 bands, k·p interpolation between the k-points, spin-polarised): 1.7 min on 16 vCPUs (AMD EPYC).", "r²SCAN+U+rVV10 single point with independent-particle optics (28 atoms, 48 k-points, 1 k-point for the optics, 92 empty bands, spin-polarised): 2.0 min on 16 vCPUs (Intel Xeon).", "Together these used 2.1 vCPU-hours."]}}